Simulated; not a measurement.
{"formula": "K2MnZr2Te6", "space_group": "C2/m", "property": "magnetic ordering temperature, exchange couplings and magnons", "method": {"name": "r²SCAN+rVV10 fit to collinear orders' energies, with a classical Monte Carlo", "program": "The DFT code and UppASD 6.0.2", "known_error": "On insulators in our tests, it came within a quarter of the measured ordering temperature for 8 of 17, and was mostly too high."}, "notes": ["These values belong to the calculated collinear order, which may well not be the real one, and another order would have others.", "The couplings are from the energies of collinear orders, with the relaxed crystal held. 10 runs were made, in cells of up to 22 atoms. The k-meshes have 24 to 32 points.", "The Curie–Weiss temperature is much rougher than an ordering temperature, and can have the wrong sign where couplings compete.", "With the same couplings, quantum spins S would have mean-field and Curie–Weiss temperatures (S + 1)/S times as large as these classical ones.", "For Cr, Mn, Fe and Ni, r²SCAN's couplings are about 1.2 to 2.2 times too strong (judging by Alaei et al., arXiv:2504.15764). Classical spins order too low, which partly hides that in the temperature.", "The values leave out spin–orbit coupling.", "The remaining notes are on the crystal's structure and ground state.", "Without a U, the gap in r²SCAN+rVV10 of a compound with moments on an open d shell can be several times too narrow.", "With spin–orbit coupling a gap in r²SCAN+rVV10 is usually too narrow, so it needn't be nearer the real one than the gap without.", "r²SCAN+rVV10 can choose the wrong magnetic order, or give one to a crystal that really has none."], "caution": "Some of these results are doubtful; see the notes after them.", "structure": {"cell": {"a": 7.206, "b": 12.488, "c": 8.61, "beta": 106.3}, "sites": [["K", "4g", 0, 0.1664, 0], ["Mn", "2c", 0, 0, 0.5], ["Zr", "4h", 0, 0.332, 0.5], ["Te", "4i", 0.2706, 0, 0.2998], ["Te", "8j", 0.2351, 0.165, 0.7005]], "relaxed_in": "r²SCAN+rVV10", "starting_structure": "a calculated one from the Alexandria database"}, "values": {"neel_temperature_K": null}, "ground_state": {"method": "r²SCAN+rVV10", "program": "dft", "energy_above_hull_meV_per_atom": 26, "magnetic_order": "antiferromagnetic"}, "notes_on_the_results": {"notes": ["The fit is too poor for any of the figures below to be given as a value. Such a misfit comes from couplings of more than two spins, from orbitals that are filled differently in different orders, or from longer couplings than could be fitted.", "They are fitted to E = −Σ J e·e over pairs of unit vectors, so a positive J favours parallel spins. There are 3 couplings, out to 8.6 Å, which take in those of longer bonds. Of the couplings, 1 is too small to tell from none, and taken as none. The fit misses the energies by 0.34 meV per spin, where those energies span 4.7 meV per spin. The spins are Mn 5.0 μB, by the orders' net moments.", "The chief couplings in meV, each with the first atom's number of such neighbours and how their spins lie: Mn–Mn −1.31 (2 at 7.21 Å, opposed), −0.89 (4 at 7.21 Å, half opposed).", "All of one atom's couplings add up to: Mn +2.63 meV. In such a sum each counts as positive where it favours this order. In the model, parallel spins lie 4.4 meV per spin above this order, with the structure held.", "Cooled in UppASD, the model ends in a spiral or canted state, 0.30 meV per spin below this order. That gain is 18.5% of the cooled state's energy. In that state the Mn–Mn pairs at 7.21 Å that are parallel in this order have a mean cosine of −0.35, and the Mn–Mn pairs at 7.21 Å that are opposed in this order have a mean cosine of −0.55. The gain is under twice what the fit misses its own energies by, so it doesn't show which state is really lower.", "In a classical Monte Carlo (UppASD) the cooled state orders at 3.6 K, against 12 K in mean field. That state isn't the collinear order that was calculated. In one direction its order has next to no stiffness, since its layers or chains are hardly coupled or since couplings cancel, and a lone layer or chain of such spins never quite orders. So the Monte Carlo's figure is only an estimate: the temperature at which the order spreads across the finite sample that was simulated, or across one of its layers. Whether and where the real crystal orders would depend on its anisotropy and on quantum fluctuations, which are left out. The Curie–Weiss temperature is −24 K for these classical spins.", "The remaining notes are on the crystal's structure and ground state.", "The ground state's band edges weren't searched for again with spin–orbit coupling, so its gap with that may be too wide."]}, "run_times": {"this_property": ["r²SCAN+rVV10 single point, 10 runs (22 atoms, spin-polarised): from 8 s to 33 s (both of those: 24 k-points) on 16 vCPUs, summing to 2.6 min.", "UppASD, classical Heisenberg Monte Carlo temperature scan with the model's ground state (2 spins and 6 couplings per cell, supercells of some thousands of spins): 42 s on 16 vCPUs (Intel Xeon).", "Together these used 53 vCPU-minutes."]}}